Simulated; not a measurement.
{"formula": "RbMoH2Cl8", "space_group": "P-1", "property": "relaxed structure and formation energy", "method": {"name": "r²SCAN+U+rVV10 (U = 2.7 eV on Mo)", "program": "dft", "known_error": "On oxides and halides with a U in our tests, it missed measured formation enthalpies by 0.03 eV per atom and volumes by 2% on average. Its competing phases and elements may have used any of our builds. Put on one zero, their energies agreed within 0.13 meV per atom in nine of ten, but about one magnetic run in fifty ended in another state."}, "notes": ["The hull is built from a list of measured and predicted phases of these elements, in the same method. Most of those were relaxed by a learned potential and then loosely by DFT, which in a few left the potential's cell as it was.", "The energies of the metals with a U, and of O₂, F₂ and Cl₂, each have a shift that is fitted to measured formation enthalpies.", "A label such as Cl1 counts that element's sites, in the structure's order.", "The formation energy is relative to bcc Rb, Mo's fitted energy, H₂ molecules and Cl₂'s fitted energy.", "Our list of phases has no other structure of this formula, so none was compared.", "r²SCAN+U+rVV10 can choose the wrong magnetic order, or give one to a crystal that really has none."], "caution": "Some of these results are doubtful; see the notes after them.", "structure": {"cell": {"a": 6.041, "b": 6.107, "c": 8.87, "alpha": 77.76, "beta": 76.92, "gamma": 77.62}, "sites": [["Rb", "1a", 0, 0, 0], ["Mo", "1b", 0, 0, 0.5], ["H", "2i", 0.4771, 0.7027, 0.2738], ["Cl", "2i", 0.177, 0.2043, 0.2632], ["Cl", "2i", 0.073, 0.2564, 0.6357], ["Cl", "2i", 0.355, 0.7677, 0.526], ["Cl", "2i", 0.5346, 0.6892, 0.1248]], "relaxed_in": "r²SCAN+U+rVV10 (U = 2.7 eV on Mo)", "before_relaxation": {"source": "a calculated one from the Alexandria database", "space_group": "P-1", "cell": {"a": 6.605, "b": 6.697, "c": 9.124, "alpha": 73.36, "beta": 79.09, "gamma": 75.7}, "sites": [["Rb", "1a", 0, 0, 0], ["Mo", "1b", 0, 0, 0.5], ["H", "2i", 0.4397, 0.73, 0.2656], ["Cl", "2i", 0.0948, 0.2257, 0.2585], ["Cl", "2i", 0.0974, 0.2199, 0.622], ["Cl", "2i", 0.3442, 0.7938, 0.4945], ["Cl", "2i", 0.4949, 0.7061, 0.1245]]}}, "values": {"formation_energy_eV_per_atom": -1.025, "energy_above_hull_meV_per_atom": 32, "band_gap_eV": 0.95, "gap_is_direct": false, "least_direct_gap_eV": 1.04, "density_g_per_cm3": 2.53, "volume_Å3_per_atom": 25.56, "magnetic_order": "ferromagnetic", "kind_of_order_is_decided_in_this_method": false, "net_moment_μB_per_formula_unit": 1.0, "dimensions_of_bonding": 2, "is_polar": false, "nearest_neighbours_Å": {"H–Cl": 1.3, "Mo–Cl": 2.33, "Rb–Cl": 3.25}, "neighbours": {"Rb": "8 Cl at 3.25 to 3.65 Å", "Mo": "6 Cl (4 at 2.33 and 2 at 2.36 Å) [MoCl₆ octahedron]", "H": "1 Cl at 1.30 Å, facing 1 Cl at 2.28 Å (Cl–H···Cl 173°)", "Cl1 and Cl2": "1 Mo at 2.33 to 2.36 Å and 1 Rb at 3.25 to 3.33 Å", "Cl3": "1 H at 2.28 Å (bonded to another atom) and 1 Mo at 2.33 Å", "Cl4": "1 H at 1.30 Å and 2 Rb at 3.57 and 3.65 Å (Rb–Cl–Rb 114°)"}, "lowest_mixture_of_other_formulas": [{"formula": "Rb2MoCl6", "space_group": "Fm-3m", "share_of_atoms": 0.375, "formation_energy_eV_per_atom": -1.708, "structure_is_by_analogy": true}, {"formula": "HCl", "space_group": "Cmc2_1", "share_of_atoms": 0.333, "formation_energy_eV_per_atom": -0.576, "structure_is_from": "the Materials Project"}, {"formula": "MoCl5", "space_group": "P-1", "share_of_atoms": 0.25, "formation_energy_eV_per_atom": -0.9, "structure_is_from": "the Materials Project"}, {"formula": "Cl2", "share_of_atoms": 0.042}], "energy_above_that_mixture_meV_per_atom": 32}, "notes_on_the_results": {"notes": ["DFT reaches this structure both by itself and after a learned potential has taken the relaxation's first steps. No distortion of lower symmetry was looked for, except any that an order of spins or orbitals brings, so the crystal may be unstable against one.", "The crystal's relaxation moved far from the starting structure.", "The strongest bonds, judged by their lengths, form layers, and the shortest contact between those is H–Cl at 3.14 Å. Between atoms other than H it is Cl–Cl at 3.43 Å.", "The magnetic order is undecided, since the lowest states are too close to rank with confidence.", "Occupations of the d shells' natural orbitals, out of 1 for each spin, with U = 2.7 eV on Mo: Mo, majority 0.98, 0.49, 0.48, 0.38, 0.37 and minority 0.45, 0.44, 0.29, 0.28, 0.21.", "The electrons with a U may settle in several states, and this is the lowest that a search found in this cell.", "The band gap is indirect, from a point near k = (0.14, 0.49, 0.49) to Γ. Both edges of the gap belong to the majority spin. The least direct gap within one spin lies at the zone-boundary point k = (0, 0, 0.5). Here k is in the reciprocal axes of the conventional cell.", "The gap in r²SCAN+U+rVV10 may be too narrow, but a U on Mo or W can also open a gap in a crystal that is really a metal."]}, "run_times": {"relaxation_and_ground_state": ["The learned potential PET-MAD, first guess at the structure, which DFT may not use (12 atoms): 18 s on 4 vCPUs (Intel Xeon).", "r²SCAN+U+rVV10 single point, 23 runs: from 5 s (12 atoms, 32 k-points, spin-polarised) to 40 s (24 atoms, 40 k-points, spin-polarised, light settings) on 16 vCPUs, summing to 5.0 min.", "r²SCAN+U+rVV10 single point, 2 runs (12 atoms, 18 k-points, spin-polarised, light settings): 10 to 17 s each on 4 vCPUs (Intel Xeon).", "r²SCAN+U+rVV10 search for the lowest filling of the orbitals, 3 runs (12 atoms, 12 k-points, spin-polarised, light settings): 35 s to 9.5 min each on 4 vCPUs (Intel Xeon), summing to 16 min.", "r²SCAN+U+rVV10 relaxation, 5 runs (spin-polarised): from 10 s (12 atoms, 36 k-points, 2 steps) to 40 s (12 atoms, 144 k-points, 2 steps) on 16 vCPUs, summing to 2.0 min.", "r²SCAN+U+rVV10 single point with band energies, 2 runs (12 atoms, 144 k-points, spin-polarised): 28 s (bands at 44 k-points) and 45 s (bands at 262 k-points) on 16 vCPUs (Intel Xeon).", "Together these used 3.3 vCPU-hours."]}}